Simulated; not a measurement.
{"material": "amorphous Ge₃₁Ga₂₄Sb₁₀Te₃₅", "family": "selector and phase-change alloys", "design": {"base": "Te", "second": "Ga", "second_percent": 24, "third": "Sb", "third_percent": 10, "fourth": "Ge", "fourth_percent": 31}, "nominal_atomic_percent": {"Ga": 24.0, "Ge": 31.0, "Sb": 10.0, "Te": 35.0}, "method": "One cell of this glass, which learned potentials quenched from the melt and DFT then relaxed. One cell's values scatter about the glass's. The melts were cooled under a load, which was chosen to bring six trial glasses near their measured densities. So fast a quench leaves more disorder than a real glass has, and the composition may really crystallise or unmix. VASP then calculated the cells in r²SCAN+rVV10 at one k-point, without spin. A cell counts as relaxed if no force is over 0.15 eV/Å. A learned potential proposes how the ions follow a strain or a field, and directions in which it slides are pinned. That can leave one cell's modulus a fifth too high. The moduli are Voigt's averages, an upper bound. Neighbours are counted within 0.4 Å of the sum of their covalent radii but not across four-membered rings, and their means are over the atoms. The mean bond length averages each kind of bond's median. The formation energy is from the elements' crystals and molecules, whose runs had their own cutoff and k-meshes, with no correction. The electrons' responses are plain r²SCAN's. The spectrum is of independent electrons on a finer mesh, with the empty bands raised by HSE06's shift. Tauc's line is fitted where α is 100,000 to 400,000 per cm. The index is at 1550 nm, from that spectrum alone. The index leaves out the defects' absorption, below the Tauc gap or under 0.25 eV in r²SCAN. A nearly gapless cell's index can be a fifth from the others'.", "check_against_measurements": {"summary": "Against measurements on chalcogenide films and glasses, this method's mean error, and its root-mean-square error in a change, were: density 3% low and 4% (32 cases, and 1 with no value); Young's modulus 14% low and 20% (32 cases); index 7% high and 11% (18 cases); dielectric constant κ 4% high and 24% (8 cases, and 2 with no value); Tauc gap 22% low and 29% (27 cases). Over amorphous materials of all sorts, they were 1% high and 2% for 50 bond lengths, and 1% high and 13% for 53 coordination numbers. Between like materials the Tauc gap did no better than predicting no change. There were too few cases to judge dielectric constant κ. No formation energy or thermal conductivity was compared.", "properties": {"density": {"bar": "met", "least_change_taken_as_resolved": "10%"}, "Young's modulus": {"bar": "missed, with an error in a change of 20%, against a bar of 13% and 44% for predicting no change", "least_change_taken_as_resolved": "22%"}, "refractive index": {"bar": "missed, with an error in a change of 11%, against a bar of 3.5% and 22% for predicting no change", "least_change_taken_as_resolved": "13%"}, "mean bond length": {"bar": "missed, with an error in a change of 2.7% among films, against a bar of 2% and 22% for predicting no change", "least_change_taken_as_resolved": "4%"}, "mean coordination number": {"bar": "missed, with an error in a change of 13% (15% among films), against a bar of 10% and 69% for predicting no change", "least_change_taken_as_resolved": "17%"}}, "failed": {"Tauc gap, between like materials": "an error in a change of 29%, against a bar of 9% and 24% for predicting no change"}}, "atoms_in_the_cell": {"Ga": 24, "Ge": 31, "Sb": 10, "Te": 35}, "density_g_per_cm3": 5.45, "youngs_modulus_gpa": 38.793, "mean_coordination": 3.48, "mean_bond_length_angstrom": 2.64, "formation_energy_ev_per_atom": -0.037, "refractive_index": 4.565, "tauc_gap_ev": 0.444, "bulk_modulus_gpa": 29.394, "shear_modulus_gpa": 15.153, "hse06_gap_between_levels_at_gamma_ev": 0.552, "failures": ["It gave no response to a field. Its ε∞ was very uneven or far too large, as a level in the gap can make it, and is left out."], "structure_from_the_learned_potential": {"cubic_cell_side_angstrom": 14.373, "positions_angstrom": {"Ga": [[6.511, 13.861, 3.591], [0.716, 0.53, 1.366], [8.796, 0.24, 4.703], [1.628, 7.904, 2.505], [11.69, 1.86, 2.798], [4.308, 1.097, 13.846], [8.417, 6.557, 9.0], [3.501, 4.547, 2.736], [6.452, 7.5, 14.033], [12.696, 6.881, 7.457], [8.117, 0.826, 2.041], [5.262, 9.62, 14.27], [11.672, 8.07, 3.706], [12.746, 12.86, 4.464], [1.541, 8.541, 7.362], [11.177, 1.036, 13.272], [1.635, 4.918, 12.753], [10.725, 8.824, 13.735], [9.469, 0.687, 9.118], [3.368, 13.466, 9.162], [4.154, 0.096, 3.444], [13.082, 12.744, 10.057], [8.784, 5.891, 2.888], [6.702, 7.902, 10.159]], "Ge": [[12.505, 3.382, 0.863], [7.79, 7.211, 4.721], [1.699, 12.767, 0.865], [5.279, 7.71, 7.968], [0.019, 11.044, 0.451], [1.136, 8.873, 0.315], [0.4, 0.308, 7.73], [1.64, 4.525, 8.37], [5.447, 6.926, 5.469], [7.752, 3.729, 14.125], [2.467, 9.474, 10.892], [3.423, 6.576, 12.934], [7.674, 11.45, 9.069], [4.673, 10.544, 2.156], [2.907, 9.838, 5.821], [10.968, 1.156, 7.193], [2.473, 13.723, 6.83], [3.951, 11.097, 9.678], [13.073, 11.071, 2.615], [14.333, 5.035, 0.294], [14.336, 9.286, 10.642], [9.139, 8.88, 11.555], [8.48, 9.692, 4.618], [3.093, 8.965, 13.219], [4.628, 10.026, 7.509], [3.063, 12.338, 2.848], [9.261, 6.818, 6.699], [13.031, 7.176, 9.914], [6.108, 10.306, 10.604], [7.374, 13.908, 8.736], [5.639, 6.473, 11.868]], "Sb": [[12.524, 13.367, 7.223], [11.202, 4.917, 6.541], [7.779, 4.006, 8.008], [11.858, 3.152, 8.741], [10.125, 2.455, 4.924], [3.936, 8.512, 3.784], [5.107, 3.235, 8.826], [5.812, 3.838, 11.543], [5.376, 0.601, 10.104], [1.551, 11.959, 5.033]], "Te": [[6.712, 0.403, 6.325], [13.947, 0.82, 3.714], [10.73, 13.868, 11.216], [0.939, 5.334, 2.765], [13.845, 1.594, 13.669], [13.428, 7.419, 13.868], [13.178, 11.041, 12.361], [14.221, 10.358, 8.259], [3.393, 13.068, 13.303], [2.937, 7.33, 9.337], [3.157, 2.783, 12.052], [3.14, 1.914, 1.729], [11.064, 8.775, 6.236], [10.737, 9.913, 2.0], [11.395, 5.595, 3.124], [14.318, 2.812, 7.041], [9.055, 3.028, 10.277], [7.084, 11.379, 2.766], [10.096, 12.428, 4.774], [10.574, 3.594, 13.424], [6.949, 10.91, 6.577], [14.126, 9.036, 4.045], [3.159, 1.397, 5.449], [8.868, 6.81, 0.378], [10.579, 6.608, 10.825], [10.042, 10.491, 9.599], [10.545, 14.307, 1.247], [4.783, 5.52, 0.669], [1.013, 0.008, 10.269], [14.322, 4.886, 10.616], [7.655, 3.488, 2.455], [6.928, 11.194, 12.902], [0.665, 6.28, 6.386], [6.982, 0.975, 13.926], [4.438, 4.536, 5.182]]}}, "structure_relaxed_by_dft": {"cubic_cell_side_angstrom": 14.305, "positions_angstrom": {"Ga": [[6.61, 13.929, 3.643], [0.646, 0.548, 1.377], [9.517, 0.69, 5.644], [1.623, 7.835, 2.506], [11.623, 2.067, 2.691], [4.3, 1.105, 13.843], [8.346, 6.498, 8.79], [3.528, 4.482, 2.679], [6.445, 7.487, 14.004], [12.626, 6.798, 7.291], [7.966, 0.717, 1.87], [5.31, 9.628, 14.266], [11.578, 8.184, 3.563], [12.659, 12.894, 4.575], [1.528, 8.301, 7.361], [11.101, 1.035, 13.323], [1.698, 4.888, 12.617], [10.558, 9.048, 13.559], [9.324, 0.54, 9.555], [3.174, 13.351, 9.219], [4.193, 0.076, 3.584], [12.795, 12.654, 10.214], [8.777, 5.989, 2.603], [6.792, 7.916, 10.121]], "Ge": [[12.546, 3.44, 0.756], [7.762, 7.236, 4.504], [1.708, 12.75, 0.899], [5.357, 7.622, 7.889], [0.085, 10.969, 0.473], [1.216, 8.81, 0.311], [0.242, 0.099, 7.783], [1.544, 4.237, 8.395], [5.476, 6.867, 5.369], [7.819, 3.655, 13.831], [2.539, 9.304, 10.834], [3.484, 6.549, 12.806], [7.551, 11.491, 8.941], [4.602, 10.504, 2.192], [2.84, 9.678, 5.838], [10.837, 0.811, 7.68], [2.367, 13.523, 6.871], [3.894, 11.009, 9.628], [13.007, 11.167, 2.591], [0.094, 5.032, 0.242], [0.029, 9.123, 10.659], [9.111, 8.909, 11.298], [8.429, 9.766, 4.644], [3.171, 8.94, 13.162], [4.567, 9.909, 7.495], [3.013, 12.29, 2.926], [9.204, 6.739, 6.489], [13.031, 7.068, 9.797], [6.094, 10.306, 10.543], [7.235, 13.926, 8.727], [5.723, 6.487, 11.802]], "Sb": [[12.334, 12.985, 7.354], [11.112, 4.736, 6.384], [7.667, 3.902, 7.917], [11.749, 3.089, 8.692], [9.783, 2.982, 4.402], [3.901, 8.448, 3.784], [4.974, 3.295, 8.817], [5.834, 3.849, 11.516], [5.176, 0.608, 10.023], [1.486, 11.791, 5.057]], "Te": [[6.949, 0.591, 6.227], [13.83, 1.018, 3.701], [10.339, 13.551, 11.622], [0.963, 5.269, 2.765], [13.79, 1.553, 13.543], [13.435, 7.393, 13.817], [13.06, 10.848, 12.375], [14.203, 10.185, 8.257], [3.464, 12.965, 13.315], [3.002, 7.118, 9.299], [3.171, 2.714, 12.012], [3.137, 1.858, 1.813], [11.023, 8.751, 6.146], [10.637, 10.062, 1.887], [11.393, 5.71, 2.971], [14.098, 2.601, 6.989], [8.972, 3.085, 10.251], [7.024, 11.353, 2.771], [9.971, 12.715, 4.497], [10.648, 3.627, 13.213], [6.715, 11.019, 6.442], [14.045, 9.047, 3.966], [3.182, 1.32, 5.654], [8.946, 6.812, 0.097], [10.528, 6.632, 10.623], [9.969, 10.547, 9.352], [10.542, 14.295, 1.358], [4.832, 5.371, 0.585], [0.866, 0.009, 10.333], [14.201, 4.726, 10.622], [7.653, 3.51, 2.281], [6.955, 11.199, 12.858], [0.712, 6.011, 6.362], [6.978, 0.959, 13.652], [4.495, 4.458, 5.12]]}}, "run_times": ["melt and quench on a learned NEP in LAMMPS, and an anneal on PET-MAD-S 1.6, 6 runs (100 atoms): 699 to 1,047 s each on 4 vCPUs (Intel Xeon).", "r²SCAN+rVV10 relaxation in VASP, 6 runs (100 atoms): 381 to 751 s each on 16 vCPUs (AMD EPYC, Intel Xeon).", "r²SCAN response to a field in VASP, with no result, 2 runs: 67 to 87 s each on 16 vCPUs (AMD EPYC, Intel Xeon).", "r²SCAN+rVV10 elastic constants in VASP, 6 runs (100 atoms): 578 to 1,716 s each on 16 vCPUs (AMD EPYC, Intel Xeon).", "HSE06 levels in VASP, 4 runs (100 atoms): 145 to 227 s each on 16 vCPUs (AMD EPYC, Intel Xeon).", "r²SCAN optical spectrum in VASP, 4 runs (100 atoms): 346 to 514 s each on 16 vCPUs (AMD EPYC, Intel Xeon).", "r²SCAN response to a field in VASP, 2 runs (100 atoms): 1,538 to 3,408 s each on 16 vCPUs (AMD EPYC, Intel Xeon).", "r²SCAN+rVV10 force constants in VASP, 2 runs (100 atoms): 616 to 625 s each on 16 vCPUs (AMD EPYC)."]}